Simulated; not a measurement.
{"formula": "PdGa", "space_group": "P2_13", "property": "Bader charges", "method": {"name": "r²SCAN, with Bader's analysis of the density", "program": "our DFT code", "known_error": "In our tests on over 100 crystals, our DFT code's and VASP's mean charges of an element differed by 0.01 e in the median, and by about 0.3 e at most, in perchlorates, where our DFT code's match a calculation with all the electrons."}, "notes": ["A Bader charge is not an oxidation state: in a salt it's usually smaller, and in an alloy it also counts how the atoms share the space.", "Our own script averages the atoms' charges, and gives any maximum of the density on a bond between two like atoms of a non-metal or metalloid to those atoms.", "Electrons between the atoms, as in an electride, count as an atom's unless the density has a maximum there."], "caution": "The crystal's structure or ground state is in some doubt; see the notes after the results.", "values": {"mean_charges_e": {"Pd": -0.55, "Ga": 0.55}, "mean_basin_volumes_Å3": {"Pd": 17.0, "Ga": 12.5}}, "structure": {"cell": {"a": 4.905}, "sites": [["Pd", "4a", 0.3581, 0.3581, 0.3581], ["Ga", "4a", 0.6571, 0.6571, 0.6571]], "relaxed_in": "r²SCAN", "starting_structure": "a measured one from the Crystallography Open Database"}, "ground_state": {"method": "r²SCAN", "program": "our DFT code", "energy_above_hull_meV_per_atom": 0, "magnetic_order": "none"}, "notes_on_the_results": {"notes": ["The remaining notes are on the crystal's structure and ground state.", "Learned potentials relaxed some other structures of this formula and put them higher, and DFT didn't calculate them, so one may still be lower."]}, "run_times": {"this_property": ["Our DFT code, r²SCAN single point with Bader charges (8 atoms, 686 k-points): 16 s on 4 vCPUs (AMD EPYC)."]}}